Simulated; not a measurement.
{"material": "amorphous SiO₂/largely crystalline HfO₂ with an oxide layer of 50% C and 50% Dy", "family": "dipole layers between amorphous silica and largely crystalline hafnia", "design": {"dopant": "Dy", "codopant": "C", "share": 50}, "added_cations_1e14_per_cm2": {"C": 3.63, "Dy": 3.63}, "method": "Learned potentials made this structure. NEP89 quenched the two films, and PET-MAD relaxed them, and then, with every mass set to 25 u, melted the middle of the stack at 5000 K, held it at 3200 K for 4.5 ps, cooled it to 1400 K in 9 ps and then to 100 K, and relaxed it. r²SCAN in our DFT code at 500 eV (PAW, Γ point, dipole correction) then relaxed it for up to 12 steps, towards 0.12 eV/Å. Atoms tagged 0 stayed where the potentials put them, and those tagged 2 moved as one body. The undoped stacks' and crystalline oxides' values were calculated beforehand in our DFT code, with the same PAW files. A threshold shift is the vacuum step of a blank, which is the same stack with a layer of HfO₂, less this stack's. The learned potential is poor for open 4f shells, so it melted Y in place of Dy, and only the DFT relaxation tells the two apart. There Dy is trivalent, with its 4f electrons held in the core, so their levels are left out of the gap. In trials with C alone, no chain of bonds joined the silica to the hafnia in 12 of 16 cells. The shift of such a cell is that of two separate faces with the oxide between them, and not of a bonded gate stack. About half of the carbon was free CO₂.", "check_against_measurements": "This method missed its check: for six elements, differences between mean shifts were 0.32 V off, where 0.25 was allowed and predicting no change gives 0.44. That supports a large change's direction, and not its size. The other quantities are unchecked. No measured shift was compared for C. Measured with Dy alone, in other stacks: about −0.25 V from a 1 nm cap, of which an unknown share reached the interface (Van Elshocht et al., Journal of Vacuum Science and Technology B 27, 209, 2009).", "limits": "There is no silicon channel, gate metal or fixed charge, and the layer was put at the interface by hand. The potentials have no explicit long-range electrostatics. PET-MAD's energies favour large dipoles more than r²SCAN's do, so it probably exaggerates differences between layers. The slab's free faces can set its gap. The melt's height is fixed by an assumed volume for each oxide, which the added thickness mostly repeats.", "note": "This is one small glass. Its step scatters from glass to glass by 0.6 to 1.2 V, depending on the layer, so only the mean of many is a prediction. A state's shares are as our DFT code divides it among the atoms, and another division would give other shares.", "caution": "Some of these results are doubtful; see the notes after them.", "zero_of_the_shifts": "The blank only adds HfO₂ to HfO₂, which should shift nothing, yet its vacuum step lies 0.26 ± 0.05 V from that of the stack with no layer, for an unknown cause. So the zero of these shifts is unsure by about that much, and those from the blank were mostly more negative than the measured ones.", "threshold_shift_of_all_cells_V": {"mean": -0.302, "standard_error": 0.087, "cells": 124, "mean_from_the_stack_with_no_layer": -0.033}, "r2SCAN": {"vacuum_step_hafnia_less_silica_eV": -1.643, "slab_gap_eV": 4.251, "highest_filled_state_shares": {"O": 0.96, "Si": 0.0, "Hf": 0.04, "C": 0.0, "Dy": 0.0}, "lowest_empty_state_shares": {"O": 0.42, "Si": 0.0, "Hf": 0.57, "C": 0.0, "Dy": 0.01}, "threshold_shift_V": -0.147, "largest_force_left_eV_per_angstrom": 0.356, "dopants": {"C": {"effective_coordination_number": 2.64, "oxygen_bond_angstrom": 1.248, "share_of_its_oxygens_on_Si": 0.09, "share_of_its_oxygens_on_Hf": 0.55}, "Dy": {"effective_coordination_number": 5.52, "oxygen_bond_angstrom": 2.281, "share_of_its_oxygens_on_Si": 0.2, "share_of_its_oxygens_on_Hf": 0.75}}, "Si_O_Si_bridges": 45, "oxygens_on_one_Si": 6, "O_O_bonds": 0}, "structure_from_the_learned_potentials": {"cell_angstrom": [10.5, 10.5, 30.0], "elements": "O O Si O Si O Si O O O O Si O Si O O Si O O O O O O Si O O O O Si O O O Si Si Si O O Si O O Si O Si O O Si Si O O Si O Si Si O Si Si O O O O O O O O O O O Si O O Si Si Hf O O Hf O Hf Hf O O O O O O Hf O Hf O O O O O Hf Hf O Hf Hf O O Hf Hf O O Hf Hf Hf O O Hf O Hf O O O O O O Hf Hf O O O Hf O Hf O O O O O O O O O O O O Hf O O O Hf Hf O C O O Dy O O O O O Dy C O O O O O O C Dy C Dy", "tags": "1110001100010010101011111100111101111010010011000101000010111001101101012222221122122222112122221221112112112121112222121212112111211111211211211111111111111111111111", "positions_angstrom": [[6.535, 2.697, 10.783], [3.192, 5.858, 10.111], [0.572, 6.365, 11.062], [10.055, 2.446, 9.207], [4.059, 4.326, 6.257], [10.076, 6.903, 8.049], [3.283, 6.819, 11.452], [7.889, 1.147, 12.33], [9.13, 8.247, 6.17], [6.52, 6.773, 8.012], [8.006, 0.011, 6.102], [5.017, 9.142, 11.327], [5.602, 4.932, 6.191], [1.937, 6.441, 5.949], [1.044, 7.525, 10.009], [5.473, 0.71, 6.839], [5.768, 7.092, 13.157], [7.048, 4.171, 8.244], [7.137, 6.681, 12.414], [9.766, 10.467, 7.955], [9.05, 0.191, 10.338], [5.621, 8.198, 10.16], [5.508, 0.174, 11.08], [2.865, 2.065, 9.492], [5.462, 5.043, 9.874], [9.673, 6.635, 11.815], [3.003, 5.303, 5.411], [2.064, 6.485, 7.574], [9.107, 0.126, 11.982], [5.893, 6.831, 14.721], [1.789, 3.228, 9.136], [4.484, 6.365, 12.459], [3.913, 1.186, 6.683], [8.176, 6.441, 11.204], [6.768, 4.079, 9.898], [1.281, 0.119, 15.613], [1.819, 6.452, 12.125], [9.46, 9.825, 6.465], [7.947, 4.93, 10.643], [7.665, 1.368, 8.296], [1.809, 9.397, 6.206], [8.044, 7.54, 10.007], [6.841, 5.403, 7.188], [6.835, 9.361, 8.215], [8.888, 9.368, 12.974], [0.501, 3.445, 10.062], [6.793, 7.977, 9.07], [0.389, 10.054, 5.681], [3.007, 0.001, 5.974], [2.147, 1.325, 15.054], [3.948, 2.685, 5.965], [3.977, 4.636, 9.347], [1.074, 7.456, 8.409], [0.328, 6.162, 5.644], [9.141, 1.09, 8.971], [9.542, 6.713, 6.522], [2.245, 1.531, 13.443], [3.537, 4.511, 7.738], [4.037, 3.09, 9.93], [1.424, 2.694, 15.758], [0.278, 5.026, 10.184], [3.166, 1.264, 8.129], [1.465, 8.93, 7.769], [0.762, 2.943, 11.577], [3.494, 8.466, 11.318], [2.218, 7.992, 5.444], [0.156, 0.55, 12.319], [6.336, 1.433, 11.898], [8.254, 5.712, 6.409], [2.374, 1.139, 10.756], [6.946, 0.243, 7.345], [1.4, 1.522, 12.045], [9.838, 8.939, 24.152], [2.835, 2.441, 22.583], [8.084, 4.845, 24.578], [8.087, 1.031, 23.063], [9.833, 2.444, 22.58], [4.586, 1.031, 23.066], [7.46, 9.841, 18.079], [8.251, 1.124, 21.013], [2.835, 7.689, 22.567], [1.086, 10.083, 24.584], [9.265, 9.652, 19.222], [8.09, 10.088, 24.584], [9.837, 5.162, 22.764], [6.337, 8.94, 24.156], [6.335, 10.416, 22.774], [1.088, 6.277, 23.046], [8.599, 6.722, 16.01], [0.482, 3.708, 20.08], [4.583, 10.087, 24.589], [4.162, 8.802, 20.244], [9.842, 7.69, 22.564], [2.837, 3.695, 24.164], [6.336, 3.698, 24.16], [8.084, 2.402, 24.536], [6.38, 1.609, 20.48], [9.835, 3.696, 24.162], [9.838, 10.416, 22.768], [3.659, 1.324, 15.731], [1.248, 3.648, 18.092], [10.281, 6.446, 17.141], [4.588, 2.4, 24.54], [6.573, 5.145, 17.407], [5.955, 7.9, 20.421], [1.087, 1.03, 23.062], [10.002, 1.934, 20.25], [0.783, 6.431, 20.918], [1.086, 7.641, 24.522], [10.042, 8.286, 20.474], [1.087, 4.839, 24.58], [6.601, 6.945, 16.584], [6.84, 7.928, 18.551], [4.496, 1.064, 20.969], [6.336, 5.163, 22.758], [8.089, 7.647, 24.518], [6.332, 2.442, 22.579], [2.838, 5.16, 22.766], [2.904, 10.335, 20.492], [8.087, 6.28, 23.044], [10.433, 8.407, 16.759], [4.588, 4.844, 24.58], [8.188, 6.612, 20.941], [2.836, 8.938, 24.154], [9.346, 4.76, 18.164], [7.585, 3.704, 18.16], [1.082, 2.396, 24.537], [6.431, 10.206, 19.756], [1.402, 8.905, 19.975], [1.493, 5.69, 18.268], [6.338, 7.692, 22.566], [8.958, 0.407, 16.569], [1.089, 0.902, 20.943], [0.358, 1.764, 18.398], [2.674, 8.338, 17.672], [4.752, 6.4, 20.75], [4.59, 7.646, 24.518], [5.586, 1.412, 13.33], [9.603, 5.27, 20.167], [2.836, 10.414, 22.771], [4.035, 8.939, 15.99], [8.213, 3.622, 20.111], [4.587, 6.278, 23.045], [4.292, 1.666, 17.704], [1.245, 6.853, 15.074], [3.758, 8.196, 16.984], [0.446, 4.517, 16.258], [5.548, 8.743, 12.88], [9.107, 8.789, 15.048], [3.015, 0.458, 18.604], [3.122, 3.237, 17.987], [5.833, 2.63, 18.85], [4.552, 7.247, 17.358], [3.161, 5.577, 14.854], [0.925, 10.075, 17.699], [0.758, 3.754, 15.233], [7.166, 9.004, 16.073], [0.545, 3.961, 14.078], [8.225, 1.506, 18.338], [8.47, 2.628, 16.47], [5.936, 0.579, 17.054], [9.755, 7.024, 18.995], [8.603, 1.526, 17.063], [5.428, 10.439, 14.978], [2.208, 6.21, 14.925], [2.705, 6.975, 19.721]]}, "structure_after_r2SCAN": {"cell_angstrom": [10.5, 10.5, 30.0], "elements": "O O Si O Si O Si O O O O Si O Si O O Si O O O O O O Si O O O O Si O O O Si Si Si O O Si O O Si O Si O O Si Si O O Si O Si Si O Si Si O O O O O O O O O O O Si O O Si Si Hf O O Hf O Hf Hf O O O O O O Hf O Hf O O O O O Hf Hf O Hf Hf O O Hf Hf O O Hf Hf Hf O O Hf O Hf O O O O O O Hf Hf O O O Hf O Hf O O O O O O O O O O O O Hf O O O Hf Hf O C O O Dy O O O O O Dy C O O O O O O C Dy C Dy", "tags": "1110001100010010101011111100111101111010010011000101000010111001101101012222221122122222112122221221112112112121112222121212112111211111211211211111111111111111111111", "positions_angstrom": [[6.531, 2.695, 10.648], [3.137, 5.903, 10.024], [0.503, 6.402, 11.021], [10.055, 2.446, 9.207], [4.059, 4.326, 6.257], [10.076, 6.903, 8.049], [3.192, 6.885, 11.34], [7.706, 1.041, 12.279], [9.13, 8.247, 6.17], [6.52, 6.773, 8.012], [8.006, 0.011, 6.102], [4.91, 9.202, 11.167], [5.602, 4.932, 6.191], [1.937, 6.441, 5.949], [0.996, 7.589, 10.005], [5.473, 0.71, 6.839], [5.649, 7.227, 13.021], [7.048, 4.171, 8.244], [7.069, 6.755, 12.424], [9.766, 10.467, 7.955], [9.011, 0.186, 10.287], [5.561, 8.2, 10.084], [5.374, 0.24, 10.902], [2.771, 2.117, 9.425], [5.416, 5.044, 9.859], [9.627, 6.614, 11.818], [3.003, 5.303, 5.411], [2.064, 6.485, 7.574], [9.038, 0.182, 11.89], [5.602, 7.047, 14.594], [1.734, 3.287, 8.965], [4.41, 6.452, 12.32], [3.913, 1.186, 6.683], [8.123, 6.471, 11.235], [6.742, 4.118, 9.869], [1.036, 0.774, 15.416], [1.769, 6.459, 12.059], [9.46, 9.825, 6.465], [7.878, 4.963, 10.671], [7.665, 1.368, 8.296], [1.809, 9.397, 6.206], [8.021, 7.564, 10.03], [6.841, 5.403, 7.188], [6.835, 9.361, 8.215], [8.941, 9.322, 12.706], [0.475, 3.562, 9.918], [6.793, 7.977, 9.07], [0.389, 10.054, 5.681], [3.007, 0.001, 5.974], [1.982, 1.879, 14.828], [3.948, 2.685, 5.965], [3.932, 4.653, 9.34], [1.074, 7.456, 8.409], [0.328, 6.162, 5.644], [9.141, 1.09, 8.971], [9.542, 6.713, 6.522], [2.197, 1.824, 13.234], [3.537, 4.511, 7.738], [3.907, 3.129, 9.98], [1.343, 3.345, 15.376], [0.216, 5.134, 10.03], [3.166, 1.264, 8.129], [1.465, 8.93, 7.769], [0.778, 3.151, 11.442], [3.389, 8.531, 11.162], [2.218, 7.992, 5.444], [-0.016, 0.828, 12.299], [6.214, 1.473, 11.726], [8.254, 5.712, 6.409], [2.178, 1.177, 10.63], [6.946, 0.243, 7.345], [1.276, 1.694, 11.91], [9.593, 9.666, 23.716], [2.589, 3.169, 22.148], [7.838, 5.573, 24.143], [7.842, 1.758, 22.628], [9.587, 3.171, 22.145], [4.34, 1.758, 22.631], [7.152, 10.422, 17.701], [8.02, 1.768, 20.583], [2.59, 8.416, 22.131], [0.841, 10.81, 24.148], [9.035, 10.24, 18.718], [7.844, 10.815, 24.149], [9.591, 5.889, 22.328], [6.092, 9.667, 23.72], [6.09, 11.143, 22.339], [0.843, 7.004, 22.611], [8.3, 7.311, 15.74], [0.29, 4.368, 19.66], [4.338, 10.814, 24.154], [3.866, 9.479, 19.781], [9.596, 8.417, 22.128], [2.592, 4.422, 23.729], [6.09, 4.425, 23.724], [7.839, 3.129, 24.1], [6.135, 2.213, 20.095], [9.589, 4.423, 23.727], [9.592, 11.143, 22.333], [3.481, 1.896, 15.498], [1.024, 4.255, 17.664], [10.108, 7.017, 16.688], [4.342, 3.127, 24.104], [6.275, 5.688, 17.211], [5.654, 8.626, 20.024], [0.841, 1.758, 22.627], [9.753, 2.625, 19.827], [0.544, 7.102, 20.485], [0.841, 8.368, 24.087], [9.738, 8.879, 20.031], [0.841, 5.567, 24.145], [6.331, 7.447, 16.36], [6.585, 8.515, 18.223], [4.234, 1.714, 20.518], [6.091, 5.89, 22.323], [7.844, 8.374, 24.082], [6.086, 3.169, 22.144], [2.593, 5.887, 22.331], [2.595, 10.979, 20.102], [7.842, 7.007, 22.609], [10.274, 8.945, 16.257], [4.342, 5.571, 24.145], [8.047, 7.308, 20.508], [2.591, 9.665, 23.719], [9.135, 5.35, 17.73], [7.411, 4.272, 17.758], [0.837, 3.124, 24.101], [6.216, 10.758, 19.452], [1.11, 9.558, 19.595], [1.266, 6.285, 17.827], [6.093, 8.42, 22.13], [8.579, 0.935, 16.1], [0.827, 1.587, 20.524], [0.052, 2.419, 17.973], [2.351, 8.944, 17.347], [4.463, 7.102, 20.381], [4.345, 8.373, 24.082], [5.394, 1.648, 13.084], [9.412, 5.905, 19.718], [2.591, 11.141, 22.335], [3.679, 9.362, 15.592], [8.054, 4.234, 19.694], [4.342, 7.006, 22.61], [4.026, 2.275, 17.438], [1.42, 7.272, 14.913], [3.418, 8.727, 16.662], [0.134, 5.05, 15.804], [5.462, 8.858, 12.702], [8.758, 9.324, 14.796], [2.663, 1.089, 18.222], [2.902, 3.86, 17.683], [5.637, 3.214, 18.474], [4.217, 7.816, 17.125], [3.063, 5.63, 14.766], [0.597, 10.641, 17.394], [0.417, 4.2, 14.839], [6.765, 9.514, 15.757], [-0.014, 4.173, 13.729], [7.942, 2.059, 17.885], [8.178, 3.175, 16.007], [5.632, 1.084, 16.802], [9.56, 7.634, 18.518], [8.278, 2.072, 16.599], [5.116, 10.846, 14.782], [2.252, 6.448, 14.819], [2.469, 7.623, 19.309]]}, "notes_on_the_results": {"known_limit": "Where our DFT code holds a lanthanide's 4f shell in the core, it uses pslibrary's PAW files with an added f projector. That projector was set by agreement with VASP, so a repeat in VASP isn't wholly independent. "}, "run_times": ["melt and quench of 2 cells with the learned potential PET-MAD, 64 runs (166 atoms): 3,417 to 6,874 s each on 4 vCPUs (AMD EPYC, Intel Xeon).", "r²SCAN relaxation in our DFT code, 124 runs (166 atoms): 164 to 922 s each on 16 vCPUs (AMD EPYC, Intel Xeon).", "HSE06 single point in our DFT code, 4 runs (166 atoms): 474 to 797 s each on 16 vCPUs (AMD EPYC, Intel Xeon)."]}